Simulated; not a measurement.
{"formula": "Sc4MgZn5", "space_group": "P4/mmm", "property": "electric field gradients and quadrupole couplings", "method": {"name": "r²SCAN", "program": "dft", "known_error": "In our tests on 74 crystals, 83 quadrupole couplings of various elements lay typically 10% from the measured ones, and within 25% four times in five, though small ones can be far off."}, "notes": ["The gradients are for atoms at rest. Vzz is the tensor's principal value of largest size. A coupling is the size of eQVzz/h, for the isotope's tabulated quadrupole moment Q (Stone, IAEA, INDC(NDS)-0833, 2021). A site's number counts its element's sites in the structure's order."], "caution": "Some of these results are doubtful; see the notes after them.", "values": {"sites": {"Sc1": {"Vzz_1e21_V_per_m2": 0.16, "asymmetry": 0.0, "Vzz_axis": "along c", "isotope": "45Sc", "quadrupole_coupling_size_MHz": 0.875, "highest_NQR_line_MHz": 0.187}, "Sc2": {"Vzz_1e21_V_per_m2": 0.15, "asymmetry": 0.0, "Vzz_axis": "along c", "isotope": "45Sc", "quadrupole_coupling_size_MHz": 0.821, "highest_NQR_line_MHz": 0.176}, "Mg": {"Vzz_1e21_V_per_m2": -0.7, "asymmetry": 0.0, "isotope": "25Mg", "quadrupole_coupling_size_MHz": 3.37, "highest_NQR_line_MHz": 1.01}, "Zn1": {"Vzz_1e21_V_per_m2": -0.39, "asymmetry": 0.0, "isotope": "67Zn", "quadrupole_coupling_size_MHz": 1.16, "highest_NQR_line_MHz": 0.348}, "Zn2": {"Vzz_1e21_V_per_m2": -0.28, "asymmetry": 0.0, "isotope": "67Zn", "quadrupole_coupling_size_MHz": 0.812, "highest_NQR_line_MHz": 0.244}, "Zn3": {"Vzz_1e21_V_per_m2": 1.09, "asymmetry": 0.0, "isotope": "67Zn", "quadrupole_coupling_size_MHz": 3.2, "highest_NQR_line_MHz": 0.961}}}, "structure": {"cell": {"a": 3.317, "c": 16.591}, "sites": [["Sc", "2g", 0, 0, 0.199], ["Sc", "2g", 0, 0, 0.3993], ["Mg", "1a", 0, 0, 0], ["Zn", "1d", 0.5, 0.5, 0.5], ["Zn", "2h", 0.5, 0.5, 0.0992], ["Zn", "2h", 0.5, 0.5, 0.3002]], "relaxed_in": "r²SCAN", "starting_structure": "a calculated one from the Alexandria database"}, "ground_state": {"method": "r²SCAN", "program": "dft", "energy_above_hull_meV_per_atom": 31, "magnetic_order": "none"}, "notes_on_the_results": {"notes": ["At Sc1, a coarser mesh of k-points changes the gradient by 7%.", "At Mg, Zn1, Zn2 and Zn3, a coarser mesh of k-points may change the gradient by up to a quarter, or by 0.04 × 10²¹ V/m² where it is small."]}, "run_times": {"this_property": ["r²SCAN single point with electric field gradients (10 atoms, 2,166 k-points): 16 s on 16 vCPUs (AMD EPYC).", "r²SCAN single point with electric field gradients (10 atoms, 1,024 k-points): 38 s on 4 vCPUs (AMD EPYC).", "Together these used 6.8 vCPU-minutes."]}}